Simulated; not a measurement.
{"material": "amorphous Sc₀.₈Sm₀.₂O₀.₉₁N₀.₃₉ on 4H-SiC", "family": "amorphous insulators on GaN and silicon carbide", "design": {"channel": "4H-SiC", "host": "Sc", "guest": "Sm", "share": 0.2, "nitrogen": 0.3}, "what": "one periodic stack of amorphous Sc₀.₈Sm₀.₂O₀.₉₁N₀.₃₉ and 4H-SiC(0001), with two interfaces", "formula": "Sc36Sm9C120H24N21O48Si120", "method": "Quenched from the melt with the learned potential PET-MAD, and partly relaxed in r²SCAN (our DFT code) with the channel's inner planes held. The barriers use this stack's line-up, HSE06 edges for the channel, and dielectric-dependent PBE0 edges for the vibrating glass. The channel is two mirrored halves, whose backs are capped with hydrogen and face each other across a gap.", "check_against_measurements": {"summary": "Barriers for holes were compared with 18 photoemission values from three groups, mostly of simple oxides on GaN. A change of insulator within one group's values was 0.63 eV off, against 1.03 eV for predicting no change, but among the metal oxides alone it was hardly better than predicting no change. Barriers for electrons failed the same check (1.6 eV off, no better than no change), and oxynitrides, the interface's own dipole and the other properties are unchecked.", "properties": {"barrier for holes": {"bar": "missed, with an error in a change of 0.63 eV, where 0.5 was allowed and predicting no change gives 1.03", "least_change_taken_as_resolved": "0.65 eV"}}, "failed": {"barrier for electrons": "an error in a change of 1.63 eV, against a bar of 0.50 and 1.60 for predicting no change"}}, "known_limit": "Against 12 measured cases on GaN and SiC, ten of this method's conduction edges were within about 0.8 eV, as often high as low. MgO's was about 3 eV too low, and that of an oxide of Al and Ti 1.5 eV too high. So a change in the barrier for electrons between insulators was no better than predicting none. Where our DFT code holds a lanthanide's 4f shell in the core, it uses pslibrary's PAW files with an added f projector. That projector was set by agreement with VASP, so a repeat in VASP isn't wholly independent.", "caveats": ["The learned potential treated Sm as Y. DFT has Sm with its 4f shell in the core, so the edges leave out any 4f levels.", "By our own rule, a cell is partly crystallised if its cations' strongest Bragg peak is over half a perfect crystal's. Glassy ones have 0.15 to 0.4 of it, and some lie between.", "The hybrid's gaps of these glasses can miss those of real films by about 2 eV either way. Silica's is 9.9 eV against a measured 8.9 (Afanas'ev and Stesmans, 2000), and MgO's barriers on GaN are 2.3 eV for holes and 0.1 for electrons, against a measured 1.2 and 2.8 (Supardan and colleagues, 2019)."], "quench_ps": 13.8, "partly_crystallised": false, "strongest_bragg_peak_of_the_cations": 0.229, "barriers_ev": {"electrons": 0.045, "holes": 0.63}, "r2scan_gap_at_one_k_point_ev": 1.557, "largest_force_left_ev_angstrom": 0.803, "structure_from_learned_potential": {"lattice_angstrom": [[9.228, 5.328, 0.0], [-9.228, 5.328, 0.0], [0.0, 0.0, 46.4]], "sites_fractional": [["Si", 0.999, 0.5001, 0.5918], ["Si", 0.1658, 0.8361, 0.5906], ["Si", 0.9959, 0.9988, 0.5907], ["Si", 0.1653, 0.3345, 0.5904], ["Si", 0.3306, 0.668, 0.5912], ["Si", 0.3316, 0.1671, 0.5904], ["Si", 0.4994, 0.5013, 0.5901], ["Si", 0.6639, 0.8312, 0.5918], ["Si", 0.498, 0.0003, 0.5911], ["Si", 0.6668, 0.3337, 0.5896], ["Si", 0.835, 0.6705, 0.5923], ["Si", 0.8265, 0.1638, 0.5897], ["C", 0.1655, 0.668, 0.5776], ["C", 0.3324, 0.0017, 0.5769], ["C", 0.1644, 0.1665, 0.5775], ["C", 0.3324, 0.5018, 0.5775], ["C", 0.4987, 0.8328, 0.5777], ["C", 0.4983, 0.3339, 0.5771], ["C", 0.6658, 0.6672, 0.5775], ["C", 0.8296, 0.9975, 0.5773], ["C", 0.6633, 0.1664, 0.5763], ["C", 0.8335, 0.5019, 0.5777], ["C", 0.9996, 0.8351, 0.5772], ["C", 0.9974, 0.332, 0.5774], ["Si", 0.1665, 0.667, 0.5367], ["Si", 0.3332, 0.0003, 0.5364], ["Si", 0.166, 0.1663, 0.5364], ["Si", 0.3333, 0.5007, 0.5364], ["Si", 0.4998, 0.833, 0.5367], ["Si", 0.4997, 0.3334, 0.5362], ["Si", 0.6666, 0.6669, 0.5367], ["Si", 0.8324, 0.999, 0.5364], ["Si", 0.666, 0.1666, 0.536], ["Si", 0.8337, 0.5006, 0.5368], ["Si", 0.9998, 0.8335, 0.5365], ["Si", 0.9994, 0.3332, 0.5366], ["C", 0.1667, 0.5, 0.5229], ["C", 0.3333, 0.8333, 0.5229], ["C", 0.1667, 1.0, 0.5229], ["C", 0.3333, 0.3333, 0.5229], ["C", 0.5, 0.6667, 0.5229], ["C", 0.5, 0.1667, 0.5229], ["C", 0.6667, 0.5, 0.5229], ["C", 0.8333, 0.8333, 0.5229], ["C", 0.6667, 1.0, 0.5229], ["C", 0.8333, 0.3333, 0.5229], ["C", 0.0, 0.6667, 0.5229], ["C", 0.0, 0.1667, 0.5229], ["Si", 0.1667, 0.5, 0.4821], ["Si", 0.3333, 0.8333, 0.4821], ["Si", 0.1667, 1.0, 0.4821], ["Si", 0.3333, 0.3333, 0.4821], ["Si", 0.5, 0.6667, 0.4821], ["Si", 0.5, 0.1667, 0.4821], ["Si", 0.6667, 0.5, 0.4821], ["Si", 0.8333, 0.8333, 0.4821], ["Si", 0.6667, 1.0, 0.4821], ["Si", 0.8333, 0.3333, 0.4821], ["Si", 0.0, 0.6667, 0.4821], ["Si", 0.0, 0.1667, 0.4821], ["C", 0.1667, 0.6667, 0.4685], ["C", 0.3333, 0.0, 0.4685], ["C", 0.1667, 0.1667, 0.4685], ["C", 0.3333, 0.5, 0.4685], ["C", 0.5, 0.8333, 0.4685], ["C", 0.5, 0.3333, 0.4685], ["C", 0.6667, 0.6667, 0.4685], ["C", 0.8333, 0.0, 0.4685], ["C", 0.6667, 0.1667, 0.4685], ["C", 0.8333, 0.5, 0.4685], ["C", 0.0, 0.8333, 0.4685], ["C", 0.0, 0.3333, 0.4685], ["Si", 0.1667, 0.6667, 0.4278], ["Si", 0.3333, 0.0, 0.4278], ["Si", 0.1667, 0.1667, 0.4278], ["Si", 0.3333, 0.5, 0.4278], ["Si", 0.5, 0.8333, 0.4278], ["Si", 0.5, 0.3333, 0.4278], ["Si", 0.6667, 0.6667, 0.4278], ["Si", 0.8333, 0.0, 0.4278], ["Si", 0.6667, 0.1667, 0.4278], ["Si", 0.8333, 0.5, 0.4278], ["Si", 0.0, 0.8333, 0.4278], ["Si", 0.0, 0.3333, 0.4278], ["C", 1.0, 0.5, 0.4144], ["C", 0.1667, 0.8333, 0.4144], ["C", 0.0, 0.0, 0.4144], ["C", 0.1667, 0.3333, 0.4144], ["C", 0.3333, 0.6667, 0.4144], ["C", 0.3333, 0.1667, 0.4144], ["C", 0.5, 0.5, 0.4144], ["C", 0.6667, 0.8333, 0.4144], ["C", 0.5, 1.0, 0.4144], ["C", 0.6667, 0.3333, 0.4144], ["C", 0.8333, 0.6667, 0.4144], ["C", 0.8333, 0.1667, 0.4144], ["Si", 1.0, 0.5, 0.3736], ["Si", 0.1667, 0.8333, 0.3736], ["Si", 0.0, 0.0, 0.3736], ["Si", 0.1667, 0.3333, 0.3736], ["Si", 0.3333, 0.6667, 0.3736], ["Si", 0.3333, 0.1667, 0.3736], ["Si", 0.5, 0.5, 0.3736], ["Si", 0.6667, 0.8333, 0.3736], ["Si", 0.5, 1.0, 0.3736], ["Si", 0.6667, 0.3333, 0.3736], ["Si", 0.8333, 0.6667, 0.3736], ["Si", 0.8333, 0.1667, 0.3736], ["C", 0.1667, 0.6667, 0.36], ["C", 0.3333, 0.0, 0.36], ["C", 0.1667, 0.1667, 0.36], ["C", 0.3333, 0.5, 0.36], ["C", 0.5, 0.8333, 0.36], ["C", 0.5, 0.3333, 0.36], ["C", 0.6667, 0.6667, 0.36], ["C", 0.8333, 0.0, 0.36], ["C", 0.6667, 0.1667, 0.36], ["C", 0.8333, 0.5, 0.36], ["C", 0.0, 0.8333, 0.36], ["C", 0.0, 0.3333, 0.36], ["H", 0.1667, 0.6667, 0.3369], ["H", 0.3333, 0.0, 0.3369], ["H", 0.1667, 0.1667, 0.3369], ["H", 0.3333, 0.5, 0.3369], ["H", 0.5, 0.8333, 0.3369], ["H", 0.5, 0.3333, 0.3369], ["H", 0.6667, 0.6667, 0.3369], ["H", 0.8333, 0.0, 0.3369], ["H", 0.6667, 0.1667, 0.3369], ["H", 0.8333, 0.5, 0.3369], ["H", 0.0, 0.8333, 0.3369], ["H", 0.0, 0.3333, 0.3369], ["Si", 0.0032, 0.5018, 0.0007], ["Si", 0.1666, 0.8385, 0.9971], ["Si", 0.9956, 0.9989, 0.9977], ["Si", 0.167, 0.3371, 0.0008], ["Si", 0.3314, 0.6721, 0.9994], ["Si", 0.3325, 0.1714, 0.0], ["Si", 0.5033, 0.5099, 0.0002], ["Si", 0.6638, 0.8418, 0.0005], ["Si", 0.4963, 0.0018, 0.9986], ["Si", 0.6657, 0.3351, 0.0076], ["Si", 0.8308, 0.6723, 0.0001], ["Si", 0.8345, 0.1708, 0.9984], ["C", 0.1655, 0.6715, 0.0133], ["C", 0.3325, 0.004, 0.0125], ["C", 0.1644, 0.1678, 0.013], ["C", 0.3337, 0.505, 0.0133], ["C", 0.4965, 0.8376, 0.0135], ["C", 0.4998, 0.3384, 0.0136], ["C", 0.6674, 0.6743, 0.0138], ["C", 0.8333, 0.0043, 0.0134], ["C", 0.6646, 0.167, 0.0131], ["C", 0.8338, 0.5036, 0.0128], ["C", 0.9998, 0.8353, 0.0127], ["C", 1.0, 0.3356, 0.0139], ["Si", 0.167, 0.668, 0.0539], ["Si", 0.3325, 0.9998, 0.0537], ["Si", 0.1654, 0.166, 0.0539], ["Si", 0.3333, 0.5014, 0.0541], ["Si", 0.4989, 0.8339, 0.0542], ["Si", 0.4992, 0.3338, 0.0551], ["Si", 0.6671, 0.669, 0.0544], ["Si", 0.8341, 0.0008, 0.0538], ["Si", 0.6661, 0.1654, 0.0547], ["Si", 0.8343, 0.5015, 0.055], ["Si", 0.0003, 0.8343, 0.0536], ["Si", 0.0005, 0.3334, 0.0543], ["C", 0.1667, 0.5, 0.0677], ["C", 0.3333, 0.8333, 0.0677], ["C", 0.1667, 1.0, 0.0677], ["C", 0.3333, 0.3333, 0.0677], ["C", 0.5, 0.6667, 0.0677], ["C", 0.5, 0.1667, 0.0677], ["C", 0.6667, 0.5, 0.0677], ["C", 0.8333, 0.8333, 0.0677], ["C", 0.6667, 1.0, 0.0677], ["C", 0.8333, 0.3333, 0.0677], ["C", 0.0, 0.6667, 0.0677], ["C", 0.0, 0.1667, 0.0677], ["Si", 0.1667, 0.5, 0.1085], ["Si", 0.3333, 0.8333, 0.1085], ["Si", 0.1667, 1.0, 0.1085], ["Si", 0.3333, 0.3333, 0.1085], ["Si", 0.5, 0.6667, 0.1085], ["Si", 0.5, 0.1667, 0.1085], ["Si", 0.6667, 0.5, 0.1085], ["Si", 0.8333, 0.8333, 0.1085], ["Si", 0.6667, 1.0, 0.1085], ["Si", 0.8333, 0.3333, 0.1085], ["Si", 0.0, 0.6667, 0.1085], ["Si", 0.0, 0.1667, 0.1085], ["C", 0.1667, 0.6667, 0.1221], ["C", 0.3333, 0.0, 0.1221], ["C", 0.1667, 0.1667, 0.1221], ["C", 0.3333, 0.5, 0.1221], ["C", 0.5, 0.8333, 0.1221], ["C", 0.5, 0.3333, 0.1221], ["C", 0.6667, 0.6667, 0.1221], ["C", 0.8333, 0.0, 0.1221], ["C", 0.6667, 0.1667, 0.1221], ["C", 0.8333, 0.5, 0.1221], ["C", 0.0, 0.8333, 0.1221], ["C", 0.0, 0.3333, 0.1221], ["Si", 0.1667, 0.6667, 0.1628], ["Si", 0.3333, 0.0, 0.1628], ["Si", 0.1667, 0.1667, 0.1628], ["Si", 0.3333, 0.5, 0.1628], ["Si", 0.5, 0.8333, 0.1628], ["Si", 0.5, 0.3333, 0.1628], ["Si", 0.6667, 0.6667, 0.1628], ["Si", 0.8333, 0.0, 0.1628], ["Si", 0.6667, 0.1667, 0.1628], ["Si", 0.8333, 0.5, 0.1628], ["Si", 0.0, 0.8333, 0.1628], ["Si", 0.0, 0.3333, 0.1628], ["C", 1.0, 0.5, 0.1762], ["C", 0.1667, 0.8333, 0.1762], ["C", 0.0, 0.0, 0.1762], ["C", 0.1667, 0.3333, 0.1762], ["C", 0.3333, 0.6667, 0.1762], ["C", 0.3333, 0.1667, 0.1762], ["C", 0.5, 0.5, 0.1762], ["C", 0.6667, 0.8333, 0.1762], ["C", 0.5, 1.0, 0.1762], ["C", 0.6667, 0.3333, 0.1762], ["C", 0.8333, 0.6667, 0.1762], ["C", 0.8333, 0.1667, 0.1762], ["Si", 1.0, 0.5, 0.2171], ["Si", 0.1667, 0.8333, 0.2171], ["Si", 0.0, 0.0, 0.2171], ["Si", 0.1667, 0.3333, 0.2171], ["Si", 0.3333, 0.6667, 0.2171], ["Si", 0.3333, 0.1667, 0.2171], ["Si", 0.5, 0.5, 0.2171], ["Si", 0.6667, 0.8333, 0.2171], ["Si", 0.5, 1.0, 0.2171], ["Si", 0.6667, 0.3333, 0.2171], ["Si", 0.8333, 0.6667, 0.2171], ["Si", 0.8333, 0.1667, 0.2171], ["C", 0.1667, 0.6667, 0.2306], ["C", 0.3333, 0.0, 0.2306], ["C", 0.1667, 0.1667, 0.2306], ["C", 0.3333, 0.5, 0.2306], ["C", 0.5, 0.8333, 0.2306], ["C", 0.5, 0.3333, 0.2306], ["C", 0.6667, 0.6667, 0.2306], ["C", 0.8333, 0.0, 0.2306], ["C", 0.6667, 0.1667, 0.2306], ["C", 0.8333, 0.5, 0.2306], ["C", 0.0, 0.8333, 0.2306], ["C", 0.0, 0.3333, 0.2306], ["H", 0.1667, 0.6667, 0.2537], ["H", 0.3333, 0.0, 0.2537], ["H", 0.1667, 0.1667, 0.2537], ["H", 0.3333, 0.5, 0.2537], ["H", 0.5, 0.8333, 0.2537], ["H", 0.5, 0.3333, 0.2537], ["H", 0.6667, 0.6667, 0.2537], ["H", 0.8333, 0.0, 0.2537], ["H", 0.6667, 0.1667, 0.2537], ["H", 0.8333, 0.5, 0.2537], ["H", 0.0, 0.8333, 0.2537], ["H", 0.0, 0.3333, 0.2537], ["N", 0.8273, 0.0039, 0.6806], ["N", 0.6622, 0.3333, 0.7305], ["Sc", 0.4012, 0.3072, 0.8218], ["O", 0.8243, 0.6675, 0.9646], ["O", 0.2149, 0.8254, 0.7984], ["Sc", 0.3304, 0.2191, 0.8834], ["O", 0.1712, 0.3439, 0.9648], ["Sc", 0.3041, 0.4947, 0.7205], ["O", 0.1569, 0.1697, 0.6748], ["N", 0.4954, 0.874, 0.9005], ["N", 0.6081, 0.1192, 0.6852], ["O", 0.4907, 0.8216, 0.6767], ["O", 0.3165, 0.0028, 0.676], ["O", 0.8086, 0.1476, 0.6246], ["Sc", 0.8328, 0.8285, 0.6598], ["O", 0.0087, 0.5022, 0.9653], ["O", 0.6596, 0.8263, 0.628], ["O", 0.6636, 0.638, 0.6787], ["N", 0.7119, 0.2234, 0.7943], ["O", 0.7899, 0.1095, 0.7375], ["Sc", 0.2276, 0.9723, 0.7657], ["O", 0.5901, 0.6985, 0.8671], ["Sc", 0.3393, 0.8396, 0.935], ["N", 0.2348, 0.2836, 0.8499], ["N", 0.531, 0.2638, 0.856], ["Sm", 0.9813, 0.1937, 0.654], ["Sc", 0.6717, 0.005, 0.8064], ["N", 0.3144, 0.4973, 0.6763], ["Sc", 0.8943, 0.9143, 0.7922], ["Sc", 0.5981, 0.3037, 0.7735], ["N", 0.9894, 0.9898, 0.9605], ["Sc", 0.7471, 0.283, 0.8358], ["O", 0.0743, 0.5094, 0.794], ["O", 0.6497, 0.1955, 0.9058], ["N", 0.8316, 0.6801, 0.6286], ["Sc", 0.7861, 0.2514, 0.7073], ["O", 0.2523, 0.1116, 0.7286], ["Sc", 0.6817, 0.5077, 0.6468], ["O", 0.3175, 0.0238, 0.9031], ["O", 0.3692, 0.1801, 0.7864], ["Sm", 0.0182, 0.0799, 0.7171], ["Sc", 0.033, 0.6609, 0.8159], ["Sc", 0.4979, 0.0578, 0.8778], ["O", 0.5032, 0.3339, 0.677], ["O", 0.4969, 0.9991, 0.963], ["Sm", 0.5593, 0.9067, 0.7223], ["Sc", 0.5111, 0.1683, 0.6514], ["O", 0.6592, 0.3313, 0.6252], ["Sc", 0.1703, 0.5006, 0.9372], ["Sc", 0.6606, 0.3779, 0.8932], ["O", 0.1747, 0.8506, 0.626], ["N", 0.4197, 0.6847, 0.7455], ["Sc", 0.2686, 0.269, 0.7595], ["Sc", 0.5999, 0.4693, 0.7117], ["Sc", 0.4878, 0.6574, 0.656], ["Sc", 0.1611, 0.8405, 0.7062], ["O", 0.6535, 0.8511, 0.9653], ["Sc", 0.3656, 0.3743, 0.9389], ["Sm", 0.9296, 0.2695, 0.7714], ["Sc", 0.1757, 0.4283, 0.8274], ["Sc", 0.3881, 0.6572, 0.8839], ["Sc", 0.3254, 0.3359, 0.6558], ["O", 0.177, 0.6981, 0.6816], ["Sc", 0.6744, 0.9143, 0.8759], ["N", 0.387, 0.9533, 0.7384], ["O", 0.1729, 0.338, 0.6258], ["Sm", 0.9845, 0.6488, 0.9386], ["O", 0.4985, 0.4987, 0.6266], ["O", 0.0131, 0.8754, 0.6848], ["O", 0.3305, 0.1708, 0.6267], ["N", 0.8302, 0.0125, 0.908], ["Sm", 0.7049, 0.6428, 0.8316], ["O", 0.0931, 0.7647, 0.7445], ["Sc", 0.4463, 0.1342, 0.7132], ["N", 0.4516, 0.4402, 0.7407], ["O", 0.343, 0.5264, 0.916], ["Sm", 0.7803, 0.8182, 0.9374], ["O", 0.5116, 0.5123, 0.9658], ["O", 0.9264, 0.7755, 0.8166], ["O", 0.0083, 0.4973, 0.6264], ["O", 0.9708, 0.3315, 0.8487], ["O", 0.2168, 0.5922, 0.8548], ["O", 0.1691, 0.6595, 0.912], ["O", 0.3222, 0.4315, 0.7969], ["O", 0.5951, 0.4648, 0.8012], ["Sm", 0.2337, 0.6963, 0.764], ["O", 0.3284, 0.669, 0.6275], ["Sc", 0.1308, 0.5194, 0.6603], ["Sc", 0.5025, 0.5972, 0.7748], ["N", 0.1744, 0.1895, 0.9133], ["O", 0.339, 0.1907, 0.9649], ["O", 0.8771, 0.5183, 0.8437], ["O", 0.9925, 0.9999, 0.6267], ["N", 0.4965, 0.0006, 0.6276], ["Sc", 0.1539, 0.0007, 0.6522], ["Sc", 0.1956, 0.0366, 0.9382], ["Sc", 0.016, 0.503, 0.878], ["O", 0.3216, 0.6772, 0.964], ["O", 0.4909, 0.3722, 0.9085], ["O", 0.0243, 0.3594, 0.9074], ["N", 0.8305, 0.175, 0.9625], ["N", 0.1224, 0.3137, 0.7402], ["N", 0.6683, 0.7879, 0.7988], ["Sc", 0.3306, 0.8403, 0.6519], ["O", 0.8625, 0.5435, 0.9006], ["Sm", 0.0235, 0.1975, 0.8771], ["O", 0.8895, 0.0952, 0.8017], ["Sc", 0.6598, 0.9973, 0.6552], ["Sc", 0.6727, 0.0621, 0.9344], ["Sc", 0.9928, 0.1652, 0.9401], ["N", 0.6539, 0.052, 0.8476], ["N", 0.1737, 0.8473, 0.9599], ["O", 0.9671, 0.3553, 0.6817], ["O", 0.0453, 0.0066, 0.7628]]}, "structure_after_r2scan": {"lattice_angstrom": [[9.228, 5.328, 0.0], [-9.228, 5.328, 0.0], [0.0, 0.0, 46.4]], "sites_fractional": [["Si", 0.002, 0.4968, 0.5925], ["Si", 0.1678, 0.8341, 0.5906], ["Si", 0.9986, 0.9977, 0.5904], ["Si", 0.1699, 0.3332, 0.59], ["Si", 0.333, 0.6665, 0.5912], ["Si", 0.3344, 0.1659, 0.5901], ["Si", 0.5018, 0.5, 0.59], ["Si", 0.6664, 0.8301, 0.5915], ["Si", 0.5003, 0.9992, 0.5909], ["Si", 0.6691, 0.3327, 0.5894], ["Si", 0.8371, 0.6688, 0.5921], ["Si", 0.8283, 0.1622, 0.5892], ["C", 0.1668, 0.666, 0.5779], ["C", 0.3341, 0.0001, 0.5769], ["C", 0.167, 0.165, 0.5772], ["C", 0.3353, 0.5014, 0.5774], ["C", 0.5006, 0.8316, 0.5777], ["C", 0.5006, 0.3331, 0.577], ["C", 0.6678, 0.6658, 0.5774], ["C", 0.832, 0.9964, 0.5771], ["C", 0.6654, 0.1659, 0.5761], ["C", 0.8367, 0.5004, 0.5779], ["C", 0.0018, 0.8338, 0.5771], ["C", 0.0001, 0.3301, 0.5776], ["Si", 0.1665, 0.6665, 0.5369], ["Si", 0.3334, 0.0, 0.5364], ["Si", 0.1664, 0.1659, 0.5364], ["Si", 0.3339, 0.5008, 0.5364], ["Si", 0.5001, 0.8328, 0.5368], ["Si", 0.5, 0.3332, 0.5363], ["Si", 0.6669, 0.6667, 0.5367], ["Si", 0.8329, 0.9987, 0.5364], ["Si", 0.6662, 0.1664, 0.536], ["Si", 0.8345, 0.5004, 0.537], ["Si", 0.0002, 0.8332, 0.5366], ["Si", 0.9999, 0.3329, 0.5367], ["C", 0.1667, 0.5, 0.5229], ["C", 0.3333, 0.8333, 0.5229], ["C", 0.1667, 1.0, 0.5229], ["C", 0.3333, 0.3333, 0.5229], ["C", 0.5, 0.6667, 0.5229], ["C", 0.5, 0.1667, 0.5229], ["C", 0.6667, 0.5, 0.5229], ["C", 0.8333, 0.8333, 0.5229], ["C", 0.6667, 1.0, 0.5229], ["C", 0.8333, 0.3333, 0.5229], ["C", 0.0, 0.6667, 0.5229], ["C", 0.0, 0.1667, 0.5229], ["Si", 0.1667, 0.5, 0.4821], ["Si", 0.3333, 0.8333, 0.4821], ["Si", 0.1667, 1.0, 0.4821], ["Si", 0.3333, 0.3333, 0.4821], ["Si", 0.5, 0.6667, 0.4821], ["Si", 0.5, 0.1667, 0.4821], ["Si", 0.6667, 0.5, 0.4821], ["Si", 0.8333, 0.8333, 0.4821], ["Si", 0.6667, 1.0, 0.4821], ["Si", 0.8333, 0.3333, 0.4821], ["Si", 0.0, 0.6667, 0.4821], ["Si", 0.0, 0.1667, 0.4821], ["C", 0.1667, 0.6667, 0.4685], ["C", 0.3333, 0.0, 0.4685], ["C", 0.1667, 0.1667, 0.4685], ["C", 0.3333, 0.5, 0.4685], ["C", 0.5, 0.8333, 0.4685], ["C", 0.5, 0.3333, 0.4685], ["C", 0.6667, 0.6667, 0.4685], ["C", 0.8333, 0.0, 0.4685], ["C", 0.6667, 0.1667, 0.4685], ["C", 0.8333, 0.5, 0.4685], ["C", 0.0, 0.8333, 0.4685], ["C", 0.0, 0.3333, 0.4685], ["Si", 0.1667, 0.6667, 0.4278], ["Si", 0.3333, 0.0, 0.4278], ["Si", 0.1667, 0.1667, 0.4278], ["Si", 0.3333, 0.5, 0.4278], ["Si", 0.5, 0.8333, 0.4278], ["Si", 0.5, 0.3333, 0.4278], ["Si", 0.6667, 0.6667, 0.4278], ["Si", 0.8333, 0.0, 0.4278], ["Si", 0.6667, 0.1667, 0.4278], ["Si", 0.8333, 0.5, 0.4278], ["Si", 0.0, 0.8333, 0.4278], ["Si", 0.0, 0.3333, 0.4278], ["C", 1.0, 0.5, 0.4144], ["C", 0.1667, 0.8333, 0.4144], ["C", 0.0, 0.0, 0.4144], ["C", 0.1667, 0.3333, 0.4144], ["C", 0.3333, 0.6667, 0.4144], ["C", 0.3333, 0.1667, 0.4144], ["C", 0.5, 0.5, 0.4144], ["C", 0.6667, 0.8333, 0.4144], ["C", 0.5, 1.0, 0.4144], ["C", 0.6667, 0.3333, 0.4144], ["C", 0.8333, 0.6667, 0.4144], ["C", 0.8333, 0.1667, 0.4144], ["Si", 1.0, 0.5, 0.3736], ["Si", 0.1667, 0.8333, 0.3736], ["Si", 0.0, 0.0, 0.3736], ["Si", 0.1667, 0.3333, 0.3736], ["Si", 0.3333, 0.6667, 0.3736], ["Si", 0.3333, 0.1667, 0.3736], ["Si", 0.5, 0.5, 0.3736], ["Si", 0.6667, 0.8333, 0.3736], ["Si", 0.5, 1.0, 0.3736], ["Si", 0.6667, 0.3333, 0.3736], ["Si", 0.8333, 0.6667, 0.3736], ["Si", 0.8333, 0.1667, 0.3736], ["C", 0.1667, 0.6667, 0.36], ["C", 0.3333, 0.0, 0.36], ["C", 0.1667, 0.1667, 0.36], ["C", 0.3333, 0.5, 0.36], ["C", 0.5, 0.8333, 0.36], ["C", 0.5, 0.3333, 0.36], ["C", 0.6667, 0.6667, 0.36], ["C", 0.8333, 0.0, 0.36], ["C", 0.6667, 0.1667, 0.36], ["C", 0.8333, 0.5, 0.36], ["C", 0.0, 0.8333, 0.36], ["C", 0.0, 0.3333, 0.36], ["H", 0.1667, 0.6667, 0.3369], ["H", 0.3333, 0.0, 0.3369], ["H", 0.1667, 0.1667, 0.3369], ["H", 0.3333, 0.5, 0.3369], ["H", 0.5, 0.8333, 0.3369], ["H", 0.5, 0.3333, 0.3369], ["H", 0.6667, 0.6667, 0.3369], ["H", 0.8333, 0.0, 0.3369], ["H", 0.6667, 0.1667, 0.3369], ["H", 0.8333, 0.5, 0.3369], ["H", 0.0, 0.8333, 0.3369], ["H", 0.0, 0.3333, 0.3369], ["Si", 0.0026, 0.5009, 0.9999], ["Si", 0.1679, 0.8345, 0.9976], ["Si", 0.0017, 0.9973, 0.9985], ["Si", 0.1665, 0.3332, 0.0005], ["Si", 0.3316, 0.668, 0.9993], ["Si", 0.3342, 0.1696, 0.0006], ["Si", 0.5024, 0.5075, 0.0004], ["Si", 0.6663, 0.84, 0.0004], ["Si", 0.4968, 0.9982, 0.9986], ["Si", 0.6663, 0.3331, 0.007], ["Si", 0.8278, 0.6698, 0.9997], ["Si", 0.8369, 0.1675, 0.9978], ["C", 0.1662, 0.6681, 0.0133], ["C", 0.3338, 0.0021, 0.0128], ["C", 0.1669, 0.1674, 0.0137], ["C", 0.3333, 0.5015, 0.0133], ["C", 0.4977, 0.8345, 0.0135], ["C", 0.5012, 0.3377, 0.0137], ["C", 0.666, 0.6716, 0.014], ["C", 0.8354, 0.0017, 0.0133], ["C", 0.666, 0.1653, 0.0125], ["C", 0.8336, 0.5024, 0.0126], ["C", 0.9992, 0.8299, 0.0129], ["C", 0.0003, 0.3348, 0.0133], ["Si", 0.1668, 0.6671, 0.0538], ["Si", 0.3326, 0.9992, 0.0537], ["Si", 0.1658, 0.1661, 0.054], ["Si", 0.3332, 0.5007, 0.054], ["Si", 0.4989, 0.8332, 0.054], ["Si", 0.4996, 0.3339, 0.0551], ["Si", 0.6669, 0.6687, 0.0544], ["Si", 0.8344, 0.0004, 0.0537], ["Si", 0.6662, 0.1653, 0.0545], ["Si", 0.8343, 0.5011, 0.0547], ["Si", 0.9999, 0.8329, 0.0536], ["Si", 0.0004, 0.3332, 0.0539], ["C", 0.1667, 0.5, 0.0677], ["C", 0.3333, 0.8333, 0.0677], ["C", 0.1667, 1.0, 0.0677], ["C", 0.3333, 0.3333, 0.0677], ["C", 0.5, 0.6667, 0.0677], ["C", 0.5, 0.1667, 0.0677], ["C", 0.6667, 0.5, 0.0677], ["C", 0.8333, 0.8333, 0.0677], ["C", 0.6667, 1.0, 0.0677], ["C", 0.8333, 0.3333, 0.0677], ["C", 0.0, 0.6667, 0.0677], ["C", 0.0, 0.1667, 0.0677], ["Si", 0.1667, 0.5, 0.1085], ["Si", 0.3333, 0.8333, 0.1085], ["Si", 0.1667, 1.0, 0.1085], ["Si", 0.3333, 0.3333, 0.1085], ["Si", 0.5, 0.6667, 0.1085], ["Si", 0.5, 0.1667, 0.1085], ["Si", 0.6667, 0.5, 0.1085], ["Si", 0.8333, 0.8333, 0.1085], ["Si", 0.6667, 1.0, 0.1085], ["Si", 0.8333, 0.3333, 0.1085], ["Si", 0.0, 0.6667, 0.1085], ["Si", 0.0, 0.1667, 0.1085], ["C", 0.1667, 0.6667, 0.1221], ["C", 0.3333, 0.0, 0.1221], ["C", 0.1667, 0.1667, 0.1221], ["C", 0.3333, 0.5, 0.1221], ["C", 0.5, 0.8333, 0.1221], ["C", 0.5, 0.3333, 0.1221], ["C", 0.6667, 0.6667, 0.1221], ["C", 0.8333, 0.0, 0.1221], ["C", 0.6667, 0.1667, 0.1221], ["C", 0.8333, 0.5, 0.1221], ["C", 0.0, 0.8333, 0.1221], ["C", 0.0, 0.3333, 0.1221], ["Si", 0.1667, 0.6667, 0.1628], ["Si", 0.3333, 0.0, 0.1628], ["Si", 0.1667, 0.1667, 0.1628], ["Si", 0.3333, 0.5, 0.1628], ["Si", 0.5, 0.8333, 0.1628], ["Si", 0.5, 0.3333, 0.1628], ["Si", 0.6667, 0.6667, 0.1628], ["Si", 0.8333, 0.0, 0.1628], ["Si", 0.6667, 0.1667, 0.1628], ["Si", 0.8333, 0.5, 0.1628], ["Si", 0.0, 0.8333, 0.1628], ["Si", 0.0, 0.3333, 0.1628], ["C", 1.0, 0.5, 0.1762], ["C", 0.1667, 0.8333, 0.1762], ["C", 0.0, 0.0, 0.1762], ["C", 0.1667, 0.3333, 0.1762], ["C", 0.3333, 0.6667, 0.1762], ["C", 0.3333, 0.1667, 0.1762], ["C", 0.5, 0.5, 0.1762], ["C", 0.6667, 0.8333, 0.1762], ["C", 0.5, 1.0, 0.1762], ["C", 0.6667, 0.3333, 0.1762], ["C", 0.8333, 0.6667, 0.1762], ["C", 0.8333, 0.1667, 0.1762], ["Si", 1.0, 0.5, 0.2171], ["Si", 0.1667, 0.8333, 0.2171], ["Si", 0.0, 0.0, 0.2171], ["Si", 0.1667, 0.3333, 0.2171], ["Si", 0.3333, 0.6667, 0.2171], ["Si", 0.3333, 0.1667, 0.2171], ["Si", 0.5, 0.5, 0.2171], ["Si", 0.6667, 0.8333, 0.2171], ["Si", 0.5, 1.0, 0.2171], ["Si", 0.6667, 0.3333, 0.2171], ["Si", 0.8333, 0.6667, 0.2171], ["Si", 0.8333, 0.1667, 0.2171], ["C", 0.1667, 0.6667, 0.2306], ["C", 0.3333, 0.0, 0.2306], ["C", 0.1667, 0.1667, 0.2306], ["C", 0.3333, 0.5, 0.2306], ["C", 0.5, 0.8333, 0.2306], ["C", 0.5, 0.3333, 0.2306], ["C", 0.6667, 0.6667, 0.2306], ["C", 0.8333, 0.0, 0.2306], ["C", 0.6667, 0.1667, 0.2306], ["C", 0.8333, 0.5, 0.2306], ["C", 0.0, 0.8333, 0.2306], ["C", 0.0, 0.3333, 0.2306], ["H", 0.1667, 0.6667, 0.2537], ["H", 0.3333, 0.0, 0.2537], ["H", 0.1667, 0.1667, 0.2537], ["H", 0.3333, 0.5, 0.2537], ["H", 0.5, 0.8333, 0.2537], ["H", 0.5, 0.3333, 0.2537], ["H", 0.6667, 0.6667, 0.2537], ["H", 0.8333, 0.0, 0.2537], ["H", 0.6667, 0.1667, 0.2537], ["H", 0.8333, 0.5, 0.2537], ["H", 0.0, 0.8333, 0.2537], ["H", 0.0, 0.3333, 0.2537], ["N", 0.8313, 0.0023, 0.6801], ["N", 0.6745, 0.3218, 0.7313], ["Sc", 0.4147, 0.2969, 0.8222], ["O", 0.8048, 0.6574, 0.9642], ["O", 0.2342, 0.8081, 0.7964], ["Sc", 0.3388, 0.2083, 0.8841], ["O", 0.1693, 0.3359, 0.9646], ["Sc", 0.3287, 0.4861, 0.7212], ["O", 0.165, 0.1694, 0.6748], ["N", 0.4973, 0.8503, 0.9023], ["N", 0.6199, 0.1214, 0.6848], ["O", 0.4963, 0.8199, 0.676], ["O", 0.326, 0.0049, 0.6754], ["O", 0.8074, 0.1443, 0.624], ["Sc", 0.8396, 0.8286, 0.6591], ["O", 0.004, 0.5058, 0.9643], ["O", 0.6632, 0.8243, 0.6277], ["O", 0.6709, 0.6362, 0.6791], ["N", 0.7173, 0.2009, 0.7954], ["O", 0.8124, 0.1012, 0.7379], ["Sc", 0.2438, 0.9622, 0.7661], ["O", 0.5928, 0.6732, 0.8738], ["Sc", 0.3396, 0.8297, 0.9352], ["N", 0.2475, 0.2774, 0.8509], ["N", 0.54, 0.2477, 0.8587], ["Sm", 0.9878, 0.2042, 0.6538], ["Sc", 0.6845, 0.9823, 0.8086], ["N", 0.3197, 0.4953, 0.6765], ["Sc", 0.9211, 0.9044, 0.7968], ["Sc", 0.6091, 0.2897, 0.7742], ["N", 0.0223, 0.9957, 0.9625], ["Sc", 0.7524, 0.2668, 0.8364], ["O", 0.0888, 0.4979, 0.7958], ["O", 0.6482, 0.1677, 0.9079], ["N", 0.8344, 0.6774, 0.6284], ["Sc", 0.7963, 0.2442, 0.7087], ["O", 0.261, 0.0999, 0.7287], ["Sc", 0.6864, 0.5066, 0.6472], ["O", 0.3214, 0.0067, 0.9033], ["O", 0.3861, 0.17, 0.7872], ["Sm", 0.0235, 0.0738, 0.7173], ["Sc", 0.0776, 0.6547, 0.8207], ["Sc", 0.5029, 0.0392, 0.8787], ["O", 0.5111, 0.3316, 0.6779], ["O", 0.4977, 0.9904, 0.9631], ["Sm", 0.5732, 0.8962, 0.7226], ["Sc", 0.5178, 0.1682, 0.6513], ["O", 0.6619, 0.3313, 0.6251], ["Sc", 0.1604, 0.4888, 0.9376], ["Sc", 0.6593, 0.3498, 0.8967], ["O", 0.1778, 0.8472, 0.6261], ["N", 0.4362, 0.6743, 0.7475], ["Sc", 0.2766, 0.2533, 0.7606], ["Sc", 0.617, 0.4622, 0.7126], ["Sc", 0.493, 0.6554, 0.6557], ["Sc", 0.1736, 0.8508, 0.7064], ["O", 0.6552, 0.8453, 0.965], ["Sc", 0.3537, 0.3571, 0.9391], ["Sm", 0.9457, 0.2505, 0.7746], ["Sc", 0.1885, 0.4205, 0.8277], ["Sc", 0.3816, 0.643, 0.8841], ["Sc", 0.3331, 0.3348, 0.6557], ["O", 0.1871, 0.7021, 0.6832], ["Sc", 0.6768, 0.8905, 0.8768], ["N", 0.3928, 0.943, 0.7368], ["O", 0.1858, 0.3366, 0.6252], ["Sm", 0.9797, 0.6628, 0.9369], ["O", 0.5041, 0.4974, 0.6266], ["O", 0.022, 0.8783, 0.6842], ["O", 0.3359, 0.1695, 0.6264], ["N", 0.8226, 0.9806, 0.9092], ["Sm", 0.7376, 0.6191, 0.8361], ["O", 0.0929, 0.7716, 0.7441], ["Sc", 0.4586, 0.1297, 0.7128], ["N", 0.47, 0.4292, 0.7422], ["O", 0.3522, 0.5267, 0.9182], ["Sm", 0.6549, 0.7039, 0.933], ["O", 0.5093, 0.5156, 0.9653], ["O", 0.9645, 0.7758, 0.8218], ["O", 0.0137, 0.4877, 0.6272], ["O", 0.9814, 0.3226, 0.8476], ["O", 0.2135, 0.5958, 0.8525], ["O", 0.1677, 0.6474, 0.9112], ["O", 0.3375, 0.4197, 0.7985], ["O", 0.6116, 0.4475, 0.803], ["Sm", 0.2239, 0.6684, 0.7598], ["O", 0.3323, 0.6677, 0.6276], ["Sc", 0.1394, 0.5243, 0.6621], ["Sc", 0.5191, 0.5859, 0.7769], ["N", 0.1813, 0.1788, 0.9135], ["O", 0.349, 0.191, 0.9655], ["O", 0.8856, 0.5044, 0.8425], ["O", 0.9974, 0.9983, 0.6265], ["N", 0.4993, 0.9987, 0.6274], ["Sc", 0.1611, 0.002, 0.6514], ["Sc", 0.2062, 0.0303, 0.9397], ["Sc", 0.0156, 0.4874, 0.8784], ["O", 0.3224, 0.6673, 0.9639], ["O", 0.4973, 0.3662, 0.911], ["O", 0.0299, 0.3472, 0.9062], ["N", 0.8379, 0.1665, 0.9619], ["N", 0.1462, 0.3192, 0.7413], ["N", 0.6928, 0.7736, 0.8016], ["Sc", 0.3357, 0.8391, 0.6517], ["O", 0.8584, 0.5231, 0.8994], ["Sm", 0.0183, 0.172, 0.875], ["O", 0.9026, 0.0768, 0.808], ["Sc", 0.6641, 0.9946, 0.6545], ["Sc", 0.6762, 0.0347, 0.936], ["Sc", 0.9889, 0.1337, 0.9395], ["N", 0.6598, 0.0336, 0.8493], ["N", 0.1824, 0.8408, 0.9606], ["O", 0.9766, 0.3632, 0.6847], ["O", 0.0736, 0.0258, 0.7681]]}, "definitions": "The barrier for holes is the channel's valence edge less the insulator's, and that for electrons is the insulator's conduction edge less the channel's. By our own rule, the glass's valence edge passes over one filled level for every 20 anions, which in oxides usually puts it 0.2 to 0.7 eV under the highest, and with nitrogen can put it further. Its conduction edge passes over up to as many empty levels that are spread over fewer than ten atoms.", "run_times": ["r²SCAN and HSE06 on the channel's crystal in our DFT code (8 atoms): 8 s on 16 vCPUs (Intel Xeon).", "melt, quench and vibrations of the glass with PET-MAD, 6 runs (106 atoms): 2,243 to 2,583 s each on 4 vCPUs (AMD EPYC).", "r²SCAN relaxation of the glass in our DFT code, 6 runs (106 atoms): 162 to 880 s each on 16 vCPUs (AMD EPYC, Intel Xeon).", "levels of the glass in our DFT code, once with HSE06 and twice with dielectric-dependent PBE0, 6 runs (106 atoms): 302 to 674 s each on 16 vCPUs (AMD EPYC, Intel Xeon).", "melt and quench of the insulator on the channel with PET-MAD, 10 runs (282 atoms): 1,189 to 2,084 s each on 16 vCPUs (AMD EPYC).", "r²SCAN relaxation of the stack in our DFT code, 10 runs (378 atoms): 289 to 754 s each on 16 vCPUs (AMD EPYC, Intel Xeon)."]}